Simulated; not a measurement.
{"material": "amorphous Al₀.₆Zr₀.₄O₁.₇ on InAlAs₂", "family": "amorphous insulators on silicon, germanium and other cubic channels", "design": {"channel": "InAlAs2", "host": "Al", "guest": "Zr", "share": 0.4, "nitrogen": 0}, "what": "one periodic stack of amorphous Al₀.₆Zr₀.₄O₁.₇ and InAlAs₂(001), with two interfaces", "formula": "Al58In24Zr23As40O109", "method": "A stack is periodic, with two abrupt interfaces on InAlAs₂(001), and has no native oxide, interlayer, hydrogen or fixed charge. Both of the channel's faces end in Al and In. The insulator has just enough extra anions to take the electrons of the faces' cut bonds. The channel is an unstrained, ordered cell of eight atoms, and not a random alloy. The insulator was melted and quenched between the faces by the learned potential PET-MAD, with every mass set to 25 u, under restraints that keep the channel whole, its back bonds free of anions, the anions apart and the film unpolarised. Then r²SCAN relaxed it for up to about eight steps at one k-point, with the channel's inner planes held, and lined up the two sides by the potentials at their atoms. The insulator's edges are medians over 6 cells of the glass alone, which PET-MAD quenched and r²SCAN relaxed. They are from PBE0 with 1/ε∞ of exact exchange, in one snapshot of PET-MAD's zero-point and 300 K vibrations. The channel's edges are HSE06's at r²SCAN's lattice, with the valence edge raised as spin–orbit coupling raises r²SCAN's. The code is our DFT code, but for the channel's lattice and spin–orbit shift and the glass's ε∞, which are VASP's.", "check_against_measurements": {"summary": "This method failed its check, against internal photoemission from one group on 12 channels and photoemission from seven groups on silicon. Between channels, a change in the insulator's conduction edge over the channel's valence edge was 0.68 eV off (root mean square), where 0.5 was allowed and predicting no change gives 0.70. A change of insulator was 0.69 eV off for electrons, against 0.64, and 0.87 for holes, against 0.92. Without silica, both were about twice as far off as predicting no change. Against internal photoemission, the conduction edges of insulators other than silica lay 0.5 eV too low on silicon, on average, and 0.5 eV too high on germanium. Barriers for holes were 0.7 eV too high on average, and Al₂O₃'s and HfO₂'s on silicon 0.9 to 2.3 eV too high. Nine of the alloy channels weren't compared, SiGe among them. The channel's gap, which the barrier for electrons subtracts, is unchecked, as are the density, the permittivity and the bonds.", "properties": {}}, "caveats": ["The potential feels no long-range field, and it sets where the ions near the interface end up, and so the interface's dipole. Melting eight pairs again in r²SCAN moved their mean barriers by up to 0.7 eV, and the standard errors leave that out.", "A stack has a gap if r²SCAN gives it over 0.3 eV at its one k-point. The others are averaged in, and the mean is unsound if they are the majority.", "By our own rule, a cell is partly crystallised if its cations' strongest Bragg peak is over half a perfect crystal's. Glassy ones have 0.15 to 0.4 of it, and some lie between.", "The hybrid's gaps of these glasses can miss those of real films by about 2 eV either way. Silica's is 9.9 eV against a measured 8.9 (Afanas'ev and Stesmans, 2000)."], "against_photoemission": "This very pair wasn't compared. In the check's Al₂O₃ on InAlAs₂, the insulator's conduction edge over the channel's valence edge is 0.50 eV below one group's measured value, and the barrier for holes is 1.56 eV above what follows from that group's gap of the insulator. This design may miss by another amount.", "this_stack": {"electron_barrier_ev": 2.148, "hole_barrier_ev": 3.129, "r2scan_gap_at_one_k_point_ev": 1.771}, "mean_of_all_stacks": {"electron_barrier_ev": 1.869, "hole_barrier_ev": 3.407, "percent_with_a_gap": 100.0}, "partly_crystallised": false, "strongest_bragg_peak_of_the_cations": 0.218, "mean_atom_of_the_channel_faces": {"bonds_to_insulator_anions": 2.125, "bonds_to_insulator_cations": 0.062, "bonds_along_the_face": 0.0, "share_with_under_four_bonds": 0.0}, "largest_force_left_ev_angstrom": 0.113, "quench_ps": 13.8, "structure_from_learned_potential": {"lattice_angstrom": [[11.771, 0.0, 0.0], [0.0, 11.771, 0.0], [0.0, 0.0, 31.959]], "sites_fractional": [["Al", 0.9998, 0.0383, 0.4761], ["In", 0.2493, 0.2067, 0.4651], ["Al", 0.0493, 0.5132, 0.4583], ["In", 0.2422, 0.7559, 0.4497], ["Al", 0.5063, 0.0448, 0.4786], ["In", 0.7393, 0.2292, 0.4444], ["Al", 0.5059, 0.5232, 0.4696], ["In", 0.7265, 0.7069, 0.4557], ["As", 0.1331, 0.3615, 0.4168], ["As", 0.3878, 0.1074, 0.4121], ["As", 0.0944, 0.8904, 0.4192], ["As", 0.3909, 0.6264, 0.4143], ["As", 0.6062, 0.3839, 0.4156], ["As", 0.9011, 0.1172, 0.4124], ["As", 0.61, 0.8752, 0.4215], ["As", 0.8998, 0.6189, 0.4141], ["Al", 0.0063, 0.2539, 0.3686], ["In", 0.2433, 0.9942, 0.3682], ["Al", 0.9985, 0.7544, 0.369], ["In", 0.2531, 0.4989, 0.3689], ["Al", 0.4953, 0.2488, 0.3694], ["In", 0.7454, 0.989, 0.3708], ["Al", 0.5058, 0.7558, 0.3699], ["In", 0.7516, 0.4982, 0.3686], ["As", 0.1142, 0.125, 0.3223], ["As", 0.3858, 0.375, 0.3223], ["As", 0.1142, 0.625, 0.3223], ["As", 0.3858, 0.875, 0.3223], ["As", 0.6142, 0.125, 0.3223], ["As", 0.8858, 0.375, 0.3223], ["As", 0.6142, 0.625, 0.3223], ["As", 0.8858, 0.875, 0.3223], ["Al", 0.0, 0.0, 0.2762], ["In", 0.25, 0.25, 0.2762], ["Al", 0.0, 0.5, 0.2762], ["In", 0.25, 0.75, 0.2762], ["Al", 0.5, 0.0, 0.2762], ["In", 0.75, 0.25, 0.2762], ["Al", 0.5, 0.5, 0.2762], ["In", 0.75, 0.75, 0.2762], ["As", 0.1142, 0.375, 0.2302], ["As", 0.3858, 0.125, 0.2302], ["As", 0.1142, 0.875, 0.2302], ["As", 0.3858, 0.625, 0.2302], ["As", 0.6142, 0.375, 0.2302], ["As", 0.8858, 0.125, 0.2302], ["As", 0.6142, 0.875, 0.2302], ["As", 0.8858, 0.625, 0.2302], ["Al", 0.0, 0.25, 0.1842], ["In", 0.25, 0.0, 0.1842], ["Al", 0.0, 0.75, 0.1842], ["In", 0.25, 0.5, 0.1842], ["Al", 0.5, 0.25, 0.1842], ["In", 0.75, 0.0, 0.1842], ["Al", 0.5, 0.75, 0.1842], ["In", 0.75, 0.5, 0.1842], ["As", 0.1142, 0.125, 0.1381], ["As", 0.3858, 0.375, 0.1381], ["As", 0.1142, 0.625, 0.1381], ["As", 0.3858, 0.875, 0.1381], ["As", 0.6142, 0.125, 0.1381], ["As", 0.8858, 0.375, 0.1381], ["As", 0.6142, 0.625, 0.1381], ["As", 0.8858, 0.875, 0.1381], ["Al", 0.9925, 0.0075, 0.091], ["In", 0.2497, 0.2529, 0.09], ["Al", 0.9955, 0.5048, 0.0941], ["In", 0.2428, 0.7588, 0.0927], ["Al", 0.5011, 0.0014, 0.0914], ["In", 0.749, 0.2485, 0.0898], ["Al", 0.5005, 0.498, 0.0946], ["In", 0.7489, 0.7547, 0.0886], ["As", 0.1057, 0.3857, 0.0473], ["As", 0.4019, 0.1365, 0.0441], ["As", 0.1133, 0.8932, 0.0464], ["As", 0.3851, 0.6253, 0.054], ["As", 0.6039, 0.3743, 0.047], ["As", 0.8855, 0.1285, 0.0391], ["As", 0.6139, 0.8854, 0.0402], ["As", 0.895, 0.6288, 0.0441], ["Al", 0.9807, 0.2863, 0.9962], ["In", 0.268, 0.0058, 0.0027], ["Al", 0.0376, 0.7419, 0.0003], ["In", 0.2385, 0.524, 0.0061], ["Al", 0.5254, 0.2448, 0.9896], ["In", 0.7247, 0.0352, 0.9899], ["Al", 0.4662, 0.7662, 0.0057], ["In", 0.7567, 0.489, 0.0067], ["Al", 0.8934, 0.5516, 0.5308], ["O", 0.9863, 0.6059, 0.5678], ["Zr", 0.9883, 0.8589, 0.9089], ["O", 0.1526, 0.9971, 0.8304], ["O", 0.4515, 0.6439, 0.6314], ["O", 0.6046, 0.3313, 0.8902], ["O", 0.2448, 0.2338, 0.6129], ["O", 0.5446, 0.0604, 0.8827], ["Al", 0.1138, 0.1637, 0.7101], ["Zr", 0.6968, 0.6812, 0.5656], ["Zr", 0.3377, 0.075, 0.6273], ["Al", 0.9842, 0.7561, 0.8188], ["Al", 0.2054, 0.3922, 0.7628], ["Zr", 0.4705, 0.9166, 0.8483], ["Al", 0.6848, 0.394, 0.5772], ["O", 0.3963, 0.6349, 0.5439], ["O", 0.7468, 0.0399, 0.8297], ["Al", 0.3489, 0.3305, 0.6323], ["Al", 0.09, 0.6425, 0.7443], ["Zr", 0.1322, 0.5694, 0.8521], ["O", 0.9937, 0.1661, 0.6762], ["O", 0.9941, 0.0865, 0.5932], ["Zr", 0.2206, 0.9259, 0.7096], ["O", 0.4621, 0.679, 0.9611], ["O", 0.2274, 0.0929, 0.6836], ["O", 0.8144, 0.4389, 0.5533], ["O", 0.5642, 0.3896, 0.7132], ["O", 0.1422, 0.7659, 0.7177], ["Al", 0.2128, 0.3185, 0.8476], ["O", 0.1651, 0.6785, 0.9835], ["O", 0.6684, 0.6937, 0.9224], ["O", 0.1412, 0.4041, 0.8106], ["Al", 0.4589, 0.5531, 0.5875], ["Al", 0.166, 0.4265, 0.6857], ["O", 0.8463, 0.8403, 0.8742], ["Zr", 0.7528, 0.324, 0.924], ["O", 0.2263, 0.0247, 0.5789], ["O", 0.0885, 0.2525, 0.9614], ["O", 0.5269, 0.9267, 0.7879], ["O", 0.1173, 0.7884, 0.5608], ["O", 0.0661, 0.4425, 0.6483], ["Al", 0.4132, 0.2721, 0.7847], ["O", 0.0301, 0.0302, 0.9043], ["Zr", 0.4499, 0.8081, 0.6446], ["O", 0.0297, 0.6816, 0.6367], ["Al", 0.7204, 0.7086, 0.6688], ["O", 0.8194, 0.8156, 0.6847], ["Zr", 0.1341, 0.1845, 0.5629], ["Zr", 0.9865, 0.788, 0.6826], ["Al", 0.5358, 0.0207, 0.5707], ["O", 0.3585, 0.3905, 0.757], ["O", 0.7638, 0.164, 0.8917], ["O", 0.8034, 0.3085, 0.8188], ["Al", 0.0661, 0.5498, 0.6124], ["Zr", 0.2395, 0.2765, 0.9359], ["Zr", 0.485, 0.2231, 0.8844], ["O", 0.4649, 0.1628, 0.7528], ["O", 0.7241, 0.9511, 0.931], ["Zr", 0.2213, 0.6472, 0.5413], ["O", 0.4326, 0.2214, 0.6572], ["Zr", 0.7629, 0.8772, 0.8019], ["Zr", 0.221, 0.004, 0.8917], ["Zr", 0.7145, 0.9666, 0.69], ["O", 0.7227, 0.6011, 0.7067], ["O", 0.1721, 0.4183, 0.8904], ["O", 0.826, 0.0342, 0.6446], ["O", 0.9304, 0.2967, 0.8914], ["O", 0.9118, 0.991, 0.5155], ["O", 0.6429, 0.1099, 0.4818], ["O", 0.5466, 0.0258, 0.7014], ["Al", 0.7927, 0.6405, 0.7582], ["Al", 0.5685, 0.592, 0.9336], ["Zr", 0.2892, 0.7569, 0.9381], ["O", 0.3553, 0.8547, 0.9887], ["O", 0.4389, 0.4231, 0.4992], ["O", 0.8481, 0.7133, 0.8032], ["Al", 0.0279, 0.0284, 0.802], ["O", 0.5935, 0.6287, 0.4879], ["Zr", 0.8327, 0.2471, 0.6629], ["Al", 0.6913, 0.1717, 0.529], ["Al", 0.7059, 0.457, 0.7216], ["O", 0.6062, 0.5241, 0.576], ["O", 0.8431, 0.8096, 0.5694], ["O", 0.0508, 0.9512, 0.69], ["O", 0.9772, 0.516, 0.8482], ["O", 0.414, 0.4068, 0.5923], ["O", 0.1613, 0.1984, 0.8785], ["O", 0.1134, 0.1127, 0.4979], ["O", 0.8591, 0.3553, 0.9762], ["O", 0.5226, 0.2955, 0.8202], ["O", 0.4376, 0.7435, 0.824], ["O", 0.3442, 0.3216, 0.8786], ["Al", 0.0135, 0.171, 0.8853], ["O", 0.1629, 0.871, 0.9291], ["Al", 0.9837, 0.0301, 0.6464], ["O", 0.1481, 0.6047, 0.4846], ["O", 0.613, 0.2908, 0.5459], ["O", 0.7555, 0.6531, 0.6211], ["O", 0.4457, 0.1414, 0.5783], ["O", 0.9782, 0.887, 0.6209], ["O", 0.353, 0.8722, 0.8936], ["O", 0.8178, 0.2328, 0.5091], ["Al", 0.4372, 0.7955, 0.5411], ["O", 0.263, 0.0942, 0.9429], ["O", 0.7667, 0.9618, 0.7476], ["O", 0.4891, 0.9689, 0.6194], ["O", 0.7409, 0.4969, 0.7745], ["O", 0.0976, 0.6702, 0.7974], ["Al", 0.3184, 0.4873, 0.8995], ["O", 0.7122, 0.16, 0.6946], ["O", 0.4895, 0.9464, 0.5231], ["O", 0.1533, 0.306, 0.7204], ["O", 0.3092, 0.5295, 0.8398], ["O", 0.9534, 0.8999, 0.8006], ["O", 0.739, 0.3112, 0.6185], ["O", 0.4531, 0.6034, 0.7304], ["O", 0.6377, 0.8727, 0.8607], ["O", 0.3538, 0.0548, 0.8448], ["O", 0.9475, 0.7963, 0.9626], ["Zr", 0.5033, 0.7346, 0.7627], ["O", 0.9586, 0.4532, 0.4963], ["Al", 0.253, 0.0778, 0.8002], ["O", 0.6522, 0.4736, 0.9538], ["O", 0.0514, 0.7408, 0.8685], ["O", 0.3464, 0.8182, 0.586], ["Zr", 0.8592, 0.979, 0.5737], ["Al", 0.4589, 0.986, 0.7441], ["Zr", 0.5501, 0.2048, 0.7008], ["O", 0.2515, 0.273, 0.5276], ["O", 0.3027, 0.9089, 0.6565], ["O", 0.5681, 0.7833, 0.5697], ["O", 0.2945, 0.8151, 0.512], ["O", 0.4318, 0.2444, 0.9469], ["O", 0.4656, 0.5478, 0.8952], ["O", 0.0177, 0.3006, 0.5601], ["Al", 0.6911, 0.0294, 0.8835], ["O", 0.6558, 0.1979, 0.9685], ["O", 0.7674, 0.4513, 0.8771], ["O", 0.3192, 0.4263, 0.6745], ["O", 0.1075, 0.0887, 0.7598], ["O", 0.4284, 0.1644, 0.4954], ["Al", 0.9834, 0.7594, 0.5885], ["O", 0.9443, 0.6608, 0.7295], ["O", 0.8029, 0.6549, 0.5142], ["Al", 0.9069, 0.3364, 0.529], ["O", 0.9616, 0.1352, 0.8327], ["Al", 0.8163, 0.1701, 0.8378], ["O", 0.3122, 0.9963, 0.7593], ["Al", 0.8933, 0.4002, 0.853], ["Al", 0.4392, 0.6, 0.8431], ["Zr", 0.426, 0.2903, 0.537], ["O", 0.1999, 0.5521, 0.5886], ["Al", 0.4262, 0.466, 0.7154], ["O", 0.3029, 0.4342, 0.9545], ["Al", 0.72, 0.8147, 0.9031], ["O", 0.8098, 0.3685, 0.7014], ["O", 0.6881, 0.0547, 0.5649], ["Zr", 0.6523, 0.4207, 0.8281], ["O", 0.1634, 0.5166, 0.7313], ["O", 0.2754, 0.2303, 0.8027], ["Al", 0.2321, 0.8855, 0.5609], ["O", 0.2431, 0.6251, 0.9045], ["O", 0.4205, 0.841, 0.7205], ["O", 0.5533, 0.5493, 0.8147], ["O", 0.6727, 0.7492, 0.7662], ["O", 0.614, 0.816, 0.669]]}, "structure_after_r2scan": {"lattice_angstrom": [[11.771, 0.0, 0.0], [0.0, 11.771, 0.0], [0.0, 0.0, 31.959]], "sites_fractional": [["Al", 0.9984, 0.0353, 0.4758], ["In", 0.2485, 0.2035, 0.4651], ["Al", 0.0472, 0.5113, 0.4569], ["In", 0.2389, 0.7522, 0.4489], ["Al", 0.5081, 0.0407, 0.4776], ["In", 0.7383, 0.2304, 0.4448], ["Al", 0.5033, 0.5235, 0.4707], ["In", 0.7245, 0.7067, 0.4554], ["As", 0.1321, 0.3587, 0.4166], ["As", 0.3885, 0.1075, 0.412], ["As", 0.0928, 0.888, 0.4191], ["As", 0.3899, 0.6262, 0.4145], ["As", 0.6051, 0.3839, 0.4161], ["As", 0.8996, 0.1187, 0.4126], ["As", 0.6087, 0.8752, 0.4218], ["As", 0.8983, 0.6204, 0.4141], ["Al", 0.0051, 0.2534, 0.3683], ["In", 0.2429, 0.9938, 0.3685], ["Al", 0.9979, 0.7534, 0.3685], ["In", 0.2522, 0.4974, 0.3692], ["Al", 0.4953, 0.2489, 0.3693], ["In", 0.7456, 0.9898, 0.371], ["Al", 0.5051, 0.7553, 0.3697], ["In", 0.7515, 0.4974, 0.3689], ["As", 0.1142, 0.125, 0.3223], ["As", 0.3858, 0.375, 0.3223], ["As", 0.1142, 0.625, 0.3223], ["As", 0.3858, 0.875, 0.3223], ["As", 0.6142, 0.125, 0.3223], ["As", 0.8858, 0.375, 0.3223], ["As", 0.6142, 0.625, 0.3223], ["As", 0.8858, 0.875, 0.3223], ["Al", 0.0, 0.0, 0.2762], ["In", 0.25, 0.25, 0.2762], ["Al", 0.0, 0.5, 0.2762], ["In", 0.25, 0.75, 0.2762], ["Al", 0.5, 0.0, 0.2762], ["In", 0.75, 0.25, 0.2762], ["Al", 0.5, 0.5, 0.2762], ["In", 0.75, 0.75, 0.2762], ["As", 0.1142, 0.375, 0.2302], ["As", 0.3858, 0.125, 0.2302], ["As", 0.1142, 0.875, 0.2302], ["As", 0.3858, 0.625, 0.2302], ["As", 0.6142, 0.375, 0.2302], ["As", 0.8858, 0.125, 0.2302], ["As", 0.6142, 0.875, 0.2302], ["As", 0.8858, 0.625, 0.2302], ["Al", 0.0, 0.25, 0.1842], ["In", 0.25, 0.0, 0.1842], ["Al", 0.0, 0.75, 0.1842], ["In", 0.25, 0.5, 0.1842], ["Al", 0.5, 0.25, 0.1842], ["In", 0.75, 0.0, 0.1842], ["Al", 0.5, 0.75, 0.1842], ["In", 0.75, 0.5, 0.1842], ["As", 0.1142, 0.125, 0.1381], ["As", 0.3858, 0.375, 0.1381], ["As", 0.1142, 0.625, 0.1381], ["As", 0.3858, 0.875, 0.1381], ["As", 0.6142, 0.125, 0.1381], ["As", 0.8858, 0.375, 0.1381], ["As", 0.6142, 0.625, 0.1381], ["As", 0.8858, 0.875, 0.1381], ["Al", 0.9921, 0.0071, 0.0905], ["In", 0.2487, 0.253, 0.0906], ["Al", 0.9955, 0.5041, 0.0935], ["In", 0.2418, 0.7594, 0.0931], ["Al", 0.5008, 0.0009, 0.091], ["In", 0.7491, 0.2478, 0.0897], ["Al", 0.4999, 0.4982, 0.0942], ["In", 0.7486, 0.7544, 0.0891], ["As", 0.1035, 0.3817, 0.0467], ["As", 0.3993, 0.1364, 0.044], ["As", 0.1111, 0.8898, 0.0458], ["As", 0.3818, 0.6246, 0.0538], ["As", 0.601, 0.3714, 0.0467], ["As", 0.8825, 0.1266, 0.0381], ["As", 0.6113, 0.8818, 0.0398], ["As", 0.8923, 0.6279, 0.0439], ["Al", 0.9762, 0.284, 0.9956], ["In", 0.2658, 0.0029, 0.0029], ["Al", 0.0331, 0.7395, 1.0], ["In", 0.2359, 0.5214, 0.0061], ["Al", 0.5206, 0.2408, 0.9896], ["In", 0.7206, 0.0315, 0.9892], ["Al", 0.4622, 0.7631, 0.0052], ["In", 0.7532, 0.4877, 0.0066], ["Al", 0.8932, 0.55, 0.5295], ["O", 0.9866, 0.6025, 0.5666], ["Zr", 0.9823, 0.8549, 0.9087], ["O", 0.1432, 0.9912, 0.831], ["O", 0.4462, 0.6359, 0.6297], ["O", 0.5967, 0.3318, 0.8903], ["O", 0.2419, 0.2279, 0.613], ["O", 0.5362, 0.0558, 0.8812], ["Al", 0.1118, 0.1556, 0.7107], ["Zr", 0.6948, 0.676, 0.5644], ["Zr", 0.3364, 0.0688, 0.6266], ["Al", 0.9763, 0.7515, 0.8185], ["Al", 0.2001, 0.3846, 0.7629], ["Zr", 0.4618, 0.9125, 0.8478], ["Al", 0.6854, 0.3901, 0.5759], ["O", 0.3944, 0.6289, 0.5419], ["O", 0.7406, 0.036, 0.8287], ["Al", 0.3456, 0.325, 0.6322], ["Al", 0.0845, 0.6358, 0.7438], ["Zr", 0.1254, 0.5658, 0.8523], ["O", 0.9909, 0.1588, 0.6771], ["O", 0.9938, 0.0842, 0.5938], ["Zr", 0.2233, 0.9141, 0.7081], ["O", 0.457, 0.6746, 0.9609], ["O", 0.2246, 0.0831, 0.6841], ["O", 0.8134, 0.4378, 0.5518], ["O", 0.5579, 0.3831, 0.7131], ["O", 0.1394, 0.7564, 0.7161], ["Al", 0.2072, 0.3138, 0.8474], ["O", 0.1603, 0.675, 0.9831], ["O", 0.6619, 0.6895, 0.9215], ["O", 0.1349, 0.3982, 0.8103], ["Al", 0.4555, 0.5462, 0.5856], ["Al", 0.1625, 0.4205, 0.6856], ["O", 0.8406, 0.8341, 0.8739], ["Zr", 0.7458, 0.3217, 0.9245], ["O", 0.2264, 0.0201, 0.5779], ["O", 0.0816, 0.2483, 0.96], ["O", 0.5202, 0.9207, 0.7873], ["O", 0.1164, 0.7849, 0.5596], ["O", 0.0653, 0.4383, 0.6474], ["Al", 0.4076, 0.2652, 0.7849], ["O", 0.0234, 0.0266, 0.9053], ["Zr", 0.4461, 0.8003, 0.6414], ["O", 0.0266, 0.6769, 0.6357], ["Al", 0.7156, 0.7018, 0.668], ["O", 0.8146, 0.8099, 0.6832], ["Zr", 0.1326, 0.1807, 0.5626], ["Zr", 0.9827, 0.7827, 0.6819], ["Al", 0.5351, 0.0165, 0.5701], ["O", 0.3534, 0.3838, 0.7572], ["O", 0.7507, 0.1615, 0.8908], ["O", 0.7983, 0.3039, 0.8183], ["Al", 0.0655, 0.5458, 0.6115], ["Zr", 0.2339, 0.272, 0.9357], ["Zr", 0.481, 0.2198, 0.8848], ["O", 0.4584, 0.1548, 0.7531], ["O", 0.7166, 0.9479, 0.9298], ["Zr", 0.2194, 0.6435, 0.5402], ["O", 0.4286, 0.2154, 0.6569], ["Zr", 0.754, 0.8719, 0.8011], ["Zr", 0.2156, 0.9995, 0.8916], ["Zr", 0.7073, 0.9595, 0.6886], ["O", 0.7184, 0.5939, 0.7058], ["O", 0.1671, 0.4131, 0.8902], ["O", 0.825, 0.0278, 0.6443], ["O", 0.922, 0.2902, 0.8916], ["O", 0.9119, 0.988, 0.5157], ["O", 0.6445, 0.1069, 0.4812], ["O", 0.5385, 0.02, 0.7013], ["Al", 0.7858, 0.6346, 0.7574], ["Al", 0.5623, 0.588, 0.9333], ["Zr", 0.2835, 0.7529, 0.9382], ["O", 0.3528, 0.8527, 0.9876], ["O", 0.4389, 0.4194, 0.4992], ["O", 0.8405, 0.7094, 0.802], ["Al", 0.0191, 0.0237, 0.8026], ["O", 0.5898, 0.6317, 0.4883], ["Zr", 0.8295, 0.2381, 0.662], ["Al", 0.6924, 0.1673, 0.5288], ["Al", 0.6998, 0.45, 0.7213], ["O", 0.6033, 0.5181, 0.5746], ["O", 0.8421, 0.8051, 0.5695], ["O", 0.0492, 0.9437, 0.6901], ["O", 0.9714, 0.5108, 0.8488], ["O", 0.4115, 0.4004, 0.5921], ["O", 0.1551, 0.1939, 0.8782], ["O", 0.1119, 0.1104, 0.4977], ["O", 0.8547, 0.3547, 0.9757], ["O", 0.5185, 0.2877, 0.8199], ["O", 0.4319, 0.7374, 0.8229], ["O", 0.339, 0.3157, 0.8783], ["Al", 0.0079, 0.1665, 0.886], ["O", 0.157, 0.8659, 0.9282], ["Al", 0.983, 0.0243, 0.6467], ["O", 0.1458, 0.6037, 0.4831], ["O", 0.613, 0.2861, 0.5453], ["O", 0.7501, 0.6465, 0.6201], ["O", 0.4441, 0.1363, 0.5784], ["O", 0.979, 0.8828, 0.6202], ["O", 0.3473, 0.8662, 0.893], ["O", 0.8182, 0.2301, 0.5091], ["Al", 0.4371, 0.7902, 0.5391], ["O", 0.2575, 0.0895, 0.9427], ["O", 0.756, 0.955, 0.7464], ["O", 0.4887, 0.9633, 0.6184], ["O", 0.7355, 0.4909, 0.7738], ["O", 0.0896, 0.6649, 0.7968], ["Al", 0.3118, 0.484, 0.8995], ["O", 0.7033, 0.1507, 0.6912], ["O", 0.4904, 0.9418, 0.5222], ["O", 0.1505, 0.2991, 0.7199], ["O", 0.3027, 0.5252, 0.8398], ["O", 0.9451, 0.8952, 0.7999], ["O", 0.7445, 0.3054, 0.6158], ["O", 0.4463, 0.5982, 0.7304], ["O", 0.6316, 0.8689, 0.8597], ["O", 0.3442, 0.0469, 0.8437], ["O", 0.9422, 0.7927, 0.9623], ["Zr", 0.4949, 0.732, 0.7616], ["O", 0.9579, 0.4509, 0.4951], ["Al", 0.241, 0.0724, 0.7995], ["O", 0.6482, 0.4708, 0.9533], ["O", 0.0455, 0.7368, 0.8678], ["O", 0.3457, 0.8136, 0.5837], ["Zr", 0.8594, 0.9745, 0.5739], ["Al", 0.4511, 0.9856, 0.7449], ["Zr", 0.5446, 0.198, 0.7008], ["O", 0.2523, 0.2682, 0.5276], ["O", 0.2999, 0.9008, 0.6538], ["O", 0.5645, 0.776, 0.5698], ["O", 0.2934, 0.8107, 0.5105], ["O", 0.427, 0.2389, 0.9469], ["O", 0.4583, 0.5449, 0.8951], ["O", 0.0184, 0.2989, 0.5592], ["Al", 0.6828, 0.0246, 0.8821], ["O", 0.6509, 0.1952, 0.968], ["O", 0.7625, 0.4464, 0.8766], ["O", 0.3156, 0.4201, 0.6745], ["O", 0.1013, 0.0884, 0.7618], ["O", 0.4312, 0.1595, 0.4957], ["Al", 0.9831, 0.7554, 0.5876], ["O", 0.9392, 0.656, 0.7288], ["O", 0.802, 0.653, 0.5131], ["Al", 0.907, 0.3348, 0.5284], ["O", 0.9541, 0.1301, 0.8337], ["Al", 0.8092, 0.1663, 0.8381], ["O", 0.3036, 0.9904, 0.7594], ["Al", 0.8882, 0.3943, 0.8529], ["Al", 0.4334, 0.5943, 0.8425], ["Zr", 0.4266, 0.2852, 0.5366], ["O", 0.2002, 0.5502, 0.5881], ["Al", 0.4209, 0.46, 0.7158], ["O", 0.2968, 0.4291, 0.9542], ["Al", 0.714, 0.8107, 0.9024], ["O", 0.8003, 0.3574, 0.7011], ["O", 0.6873, 0.0502, 0.5645], ["Zr", 0.6468, 0.4139, 0.8286], ["O", 0.1582, 0.5093, 0.7314], ["O", 0.2692, 0.2248, 0.8026], ["Al", 0.2314, 0.8817, 0.5591], ["O", 0.236, 0.6208, 0.9046], ["O", 0.4098, 0.8385, 0.7204], ["O", 0.5478, 0.5413, 0.815], ["O", 0.6646, 0.7429, 0.765], ["O", 0.6075, 0.8082, 0.6688]]}, "definitions": "The barrier for holes is the channel's valence edge less the insulator's, and that for electrons is the insulator's conduction edge less the channel's. By our own rule, the glass's valence edge passes over one filled level for every 20 anions, which in oxides usually puts it 0.2 to 0.7 eV under the highest, and with nitrogen can put it further. Its conduction edge passes over up to as many empty levels that are spread over fewer than ten atoms.", "run_times": ["r²SCAN and HSE06 on the channel's crystal in our DFT code (8 atoms): 322 s on 16 vCPUs (Intel Xeon).", "melt, quench and vibrations of the glass with PET-MAD, 6 runs (108 atoms): 985 to 3,198 s each on 4 vCPUs (AMD EPYC, Intel Xeon).", "r²SCAN relaxation of the glass in our DFT code, 6 runs (108 atoms): 69 to 282 s each on 16 vCPUs (AMD EPYC, Intel Xeon).", "levels of the glass in our DFT code, once with HSE06 and twice with dielectric-dependent PBE0, 6 runs (108 atoms): 236 to 320 s each on 16 vCPUs (AMD EPYC).", "melt and quench of the insulator on the channel with PET-MAD, 10 runs (254 atoms): 1,048 to 1,678 s each on 16 vCPUs (AMD EPYC).", "r²SCAN relaxation of the stack in our DFT code, 10 runs (254 atoms): 205 to 710 s each on 16 vCPUs (AMD EPYC, Intel Xeon)."]}